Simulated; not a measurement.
{"formula": "C36H30N4", "space_group": "P-1", "property": "band gap under pressure", "method": {"name": "r²SCAN+rVV10, from cells of slightly less and more volume with the shape and atoms relaxed, at 0 K", "program": "dft", "known_error": "In our tests of r²SCAN on nine mostly stiff crystals without moments, the gap's dE/d ln V was on average 1.0 eV from the measured one and its dE/dP 7 meV per GPa, though a soft crystal's error per GPa can be many times that."}, "notes": ["Its molecules, chains or layers are only weakly bound to one another, so the modulus, and any slope per GPa, is rough."], "caution": "Some of these results are doubtful; see the notes after them.", "structure": {"cell": {"a": 6.779, "b": 9.393, "c": 10.614, "alpha": 96.45, "beta": 97.2, "gamma": 94.26}, "sites": [["C", "2i", -0.0071, 0.2006, 0.0557], ["C", "2i", 0.0216, 0.4406, 0.616], ["C", "2i", 0.071, 0.6445, 0.4994], ["C", "2i", 0.0901, 0.5798, 0.6157], ["C", "2i", 0.123, 0.8535, 0.3846], ["C", "2i", 0.1416, 0.7875, 0.4984], ["C", "2i", 0.2101, 0.2617, 0.0575], ["C", "2i", 0.2164, 0.3594, 0.9521], ["C", "2i", 0.2376, 0.8746, 0.6096], ["C", "2i", 0.2901, 0.3395, 0.1899], ["C", "2i", 0.2989, 0.2606, 0.2945], ["C", "2i", 0.3403, 0.138, 0.0275], ["C", "2i", 0.3592, 0.4846, 0.2117], ["C", "2i", 0.3804, 0.3219, 0.4179], ["C", "2i", 0.3937, 0.241, 0.5243], ["C", "2i", 0.4444, 0.5511, 0.3337], ["C", "2i", 0.4564, 0.4686, 0.4382], ["C", "2i", 0.4772, 0.3017, 0.6438], ["H", "2i", 0.0205, 0.874, 0.8734], ["H", "2i", 0.0367, 0.3921, 0.7041], ["H", "2i", 0.0638, 0.857, 0.0385], ["H", "2i", 0.1023, 0.7126, 0.9247], ["H", "2i", 0.1613, 0.6436, 0.7033], ["H", "2i", 0.1186, 0.4463, 0.9625], ["H", "2i", 0.1666, 0.294, 0.8604], ["H", "2i", 0.2444, 0.1477, 0.2803], ["H", "2i", 0.2878, 0.0813, 0.9323], ["H", "2i", 0.3377, 0.0608, 0.0968], ["H", "2i", 0.3364, 0.1286, 0.5083], ["H", "2i", 0.3672, 0.4074, 0.9492], ["H", "2i", 0.3498, 0.5501, 0.1337], ["H", "2i", 0.496, 0.1796, 0.0295], ["H", "2i", 0.486, 0.2373, 0.7228], ["N", "2i", 0.1083, 0.9081, 0.2916], ["N", "2i", 0.3193, 0.9474, 0.6992]], "relaxed_in": "r²SCAN+rVV10", "starting_structure": "a measured one from the Crystallography Open Database"}, "values": {"gap_slope_with_pressure_meV_per_GPa": 94.2, "gap_slope_with_log_volume_eV": -0.95, "least_direct_gap_slope_with_log_volume_eV": -0.95, "hydrostatic_bulk_modulus_GPa": 10.0}, "ground_state": {"method": "r²SCAN+rVV10", "program": "dft", "energy_above_hull_meV_per_atom": 197, "band_gap_eV": 0.69, "magnetic_order": "none"}, "notes_on_the_results": {"notes": ["With 2% less and more volume (steps of 0.02 in ln V), and the shape and atoms relaxed, the pressure changes by +0.22 and −0.18 GPa, which is a bulk modulus of 10.0 GPa. Each 1% of volume changes a by 0.47%, b by 0.25% and c by 0.31%, and the angles too.", "The r²SCAN+rVV10 gap changes by +19 meV when squeezed and by −19 meV when stretched, so dE/d ln V is −0.95 eV and dE/dP is 94.2 meV per GPa.", "The least direct gap changes by +19 meV when squeezed and by −19 meV when stretched, so its dE/d ln V is −0.95 eV and its dE/dP is 94.6 meV per GPa.", "A slope of under 1 eV in the volume is within the method's error, so even its sign is unsure.", "The remaining notes are on the crystal's structure and ground state.", "Its volume ends 8% smaller than in the measured structure from which it began. The calculation leaves out thermal and zero-point expansion.", "In our tests on crystals of molecules, so narrow a gap in r²SCAN+rVV10 was typically 25 to 40% narrower than HSE06's, which may itself be too narrow."]}, "run_times": {"this_property": ["r²SCAN+rVV10 relaxation in a fixed cell, 11 runs (70 atoms, 60 k-points): from 49 s (2 steps) to 4.5 min (10 steps) on 16 vCPUs, summing to 19 min.", "r²SCAN+rVV10 single point with band energies, 3 runs (70 atoms, 40 k-points, bands at 53 k-points): 33 to 39 s each on 16 vCPUs (Intel Xeon), summing to 1.8 min.", "Together these used 5.6 vCPU-hours."]}}